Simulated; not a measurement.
{"formula": "Sr2Rh4PtSn3", "space_group": "P-4m2", "property": "optical response and colour of a metal", "method": {"name": "r²SCAN", "program": "dft", "known_error": "In our tests on 21 metals, its reflectance near 633 nm missed the measured one by 4 percentage points in the median, but by 19 to 28 in copper, TiN and AuAl₂, and in an earlier test by 38 in VN."}, "notes": ["The spectrum is that of independent particles, without local fields or spin–orbit coupling. The free electrons' damping isn't calculated, but taken as 0.1 eV. The transitions between bands are smeared by 0.1 eV, and their lifetimes, which would smooth peaks and dips, are left out.", "A reflectance is a flat surface's at normal incidence, and the colour is that of its mirror reflection in daylight. They and ε are means over polarisations. The film is free-standing and has that mean ε, and the sunlight is AM1.5G. The sphere is far smaller than the wavelength, and a value for a range is a mean over photon energy.", "The lowest plasmon is taken as the first energy at which ε₁ rises through zero with an ε₂ under 2, or under 5 if that zero is sharp. The strongest peak of energy loss can lie far higher. Over 8 eV ε₁ often grazes zero, so the plasmon can be many eV wide, and another zero could have counted. Its energy hasn't been tested against measurement."], "structure": {"cell": {"a": 4.454, "c": 10.811}, "sites": [["Sr", "2g", 0, 0.5, 0.2526], ["Rh", "1a", 0, 0, 0], ["Rh", "1b", 0.5, 0.5, 0], ["Rh", "2g", 0, 0.5, 0.6297], ["Pt", "1c", 0.5, 0.5, 0.5], ["Sn", "1d", 0, 0, 0.5], ["Sn", "2g", 0, 0.5, 0.8726]], "relaxed_in": "r²SCAN", "starting_structure": "a calculated one from the Alexandria database"}, "values": {"unscreened_plasma_energy_of_free_electrons_eV": 2.76, "least_unscreened_plasma_energy_over_polarisations_eV": 2.69, "polarisation_of_plasmon_and_onset": "none, as they are those of the mean ε", "lowest_plasmon_eV": 12.74, "interband_onset_eV": null, "reflectance_percent": {"450 nm": 48, "550 nm": 52, "633 nm": 54, "650 nm": 55}, "permittivity_at_633_nm": {"ε1": -3.4, "ε2": 16}, "interband_ε2": {"0.5 eV": 65, "0.75 eV": 51, "1 eV": 40, "1.25 eV": 26, "1.5 eV": 23, "2 eV": 15, "3 eV": 9.6, "5 eV": 4.7}, "plasmonic_quality_−ε1/ε2_at_633_nm": 0.21, "colour_CIELAB": {"L*": 77, "a*": 1, "b*": 3, "C*": 3}, "sunlight_absorbed_by_an_opaque_piece_percent": 42, "daylight_through_a_10_nm_film_percent": 31, "width_of_hyperbolic_range_eV": 0.0, "absorption_of_a_small_sphere_in_water_um2_per_um3": {"400 to 700 nm": 21, "700 to 1350 nm": 5.8}, "mean_interband_ε2_from_800_to_2500_nm": 39}, "ground_state": {"method": "r²SCAN", "program": "dft", "energy_above_hull_meV_per_atom": 66, "magnetic_order": "none"}, "notes_on_the_results": {"notes": ["The free electrons' plasma energy is 2.76 eV (2.8 across c and 2.7 along c). The mean ε₁ first rises through zero at 5.38 eV, but with an ε₂ of 4.4 that is too damped to count as a plasmon. With such a loss a zero counts only if its width is under a fifth of its energy, and this one's width is more than that energy. The lowest zero that is sharp, or has little loss, is the plasmon at 12.74 eV.", "The mean ε₂ of the transitions between bands is already over 1 at 0.3 eV, the lowest energy that is looked at, so no onset is given. A clear window, in which it stays under 1 just above the plasmon, is looked for only where the plasmon lies under 5 eV.", "At 633 nm, depending on the polarisation, it reflects 52% across c and 58% along c, a contrast of 5 points by the unrounded values.", "The absorption of a small sphere of it in water has no strong, clear peak between 0.5 and 5 eV, but rises to 79 μm² per μm³ by 5 eV. The sphere's plasmon needs ε₁ near −3.5 and a small ε₂.", "From 3.65 eV to 4.52 eV, ε₁ is negative for one polarisation and positive for another, and that is the widest of several such stretches. But to count as hyperbolic it has to be larger in size than ε₂ in both, and no such range is 0.05 eV wide. Within that stretch it comes nearest at 3.89 eV, where ε is −1.4 + 6.1i across c and 1.5 + 6.4i along c."]}, "run_times": {"this_property": ["r²SCAN single point with independent-particle optics (10 atoms, 294 k-points, 147-point k-mesh for the optics, 173 bands, k·p interpolation between the k-points): 1.8 min on 4 vCPUs (AMD EPYC)."]}}